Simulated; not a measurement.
{"material": "amorphous Sn₁₅Te₇₈Se₇", "nominal_atomic_percent": {"Se": 7.0, "Sn": 15.0, "Te": 78.0}, "how_its_cells_were_made": "A learned potential (a NEP) cooled 6 melts of about 100 atoms (starting temperature 1200 K) at 0.7 K/ps, under 0.3 GPa, and another, PET-MAD, annealed them. VASP, in r²SCAN+rVV10 without spin, then relaxed each glass's atoms and volume at 0 K. The melts were cooled under a load, which was chosen to bring six trial glasses near their measured densities. So fast a quench leaves more disorder than a real glass has, and the composition may really crystallise or unmix.", "cell": "Number 4 of 6. One cell's values scatter about the glass's.", "atoms_in_the_cell": {"Se": 7, "Sn": 15, "Te": 78}, "structure": {"method": "A learned potential's quench, last relaxed in r²SCAN+rVV10 by our DFT code.", "cubic_cell_side_angstrom": 15.197, "positions_angstrom": {"Se": [[12.1, 2.66, 15.03], [5.91, 13.18, 9.41], [4.15, 1.71, 10.18], [14.63, 0.13, 1.47], [8.2, 12.77, 2.86], [9.6, 12.13, 9.87], [7.93, 0.61, 11.16]], "Sn": [[7.21, 10.51, 4.36], [10.52, 15.12, 9.56], [11.95, 0.05, 0.74], [6.58, 0.54, 8.79], [12.08, 5.13, 1.26], [1.1, 2.36, 1.84], [3.41, 4.56, 5.48], [10.67, 13.02, 3.71], [14.07, 3.59, 12.92], [1.9, 2.99, 9.05], [7.71, 13.2, 11.39], [0.18, 15.07, 14.2], [10.26, 1.9, 13.07], [7.76, 12.0, 7.76], [9.34, 10.93, 0.98]], "Te": [[8.17, 8.64, 11.8], [12.13, 6.23, 5.66], [5.28, 0.63, 14.23], [2.93, 14.16, 8.52], [5.46, 3.91, 10.65], [11.17, 5.05, 11.76], [14.01, 10.55, 5.11], [4.06, 7.66, 2.58], [6.08, 2.84, 4.99], [0.94, 3.27, 6.29], [8.52, 1.4, 4.23], [2.15, 8.87, 0.15], [9.06, 0.12, 15.17], [1.91, 1.03, 4.38], [8.24, 6.92, 1.81], [3.04, 4.83, 2.63], [5.31, 10.46, 2.0], [8.53, 2.82, 1.88], [11.99, 12.11, 1.42], [6.93, 9.11, 0.15], [12.82, 7.5, 3.27], [8.81, 14.77, 7.1], [1.41, 8.98, 9.63], [13.23, 1.5, 10.86], [10.57, 10.29, 12.07], [1.81, 6.22, 14.21], [10.67, 11.02, 5.66], [12.42, 13.4, 7.76], [7.22, 4.84, 6.56], [1.94, 12.61, 11.52], [9.82, 6.39, 14.16], [10.61, 2.35, 7.78], [13.41, 7.55, 11.75], [12.94, 14.25, 13.14], [5.07, 6.91, 14.55], [13.57, 11.7, 9.75], [12.0, 8.77, 9.2], [9.87, 4.85, 3.22], [2.86, 14.37, 2.27], [8.53, 8.06, 7.35], [11.41, 0.51, 3.7], [14.24, 13.11, 4.17], [11.19, 8.92, 14.54], [12.54, 3.77, 9.24], [14.08, 3.79, 3.17], [5.4, 7.31, 11.81], [3.96, 5.46, 8.77], [1.42, 2.25, 13.52], [14.65, 14.59, 6.54], [2.15, 13.08, 14.3], [0.16, 4.91, 10.39], [9.72, 9.19, 3.59], [9.61, 12.94, 13.7], [0.23, 6.24, 3.02], [4.0, 10.68, 11.64], [0.8, 11.42, 8.33], [4.32, 0.65, 6.78], [2.55, 6.24, 11.31], [14.2, 6.47, 14.36], [6.98, 9.29, 9.39], [1.14, 11.27, 1.74], [8.09, 3.94, 13.24], [4.63, 8.4, 6.71], [2.19, 7.07, 6.62], [5.49, 15.05, 1.68], [13.83, 7.51, 7.37], [14.6, 9.27, 0.42], [6.42, 7.23, 4.09], [5.65, 3.34, 14.55], [0.5, 0.45, 9.59], [7.9, 3.49, 8.93], [3.88, 11.03, 7.24], [5.89, 11.95, 13.16], [10.1, 6.62, 9.25], [3.49, 12.24, 4.68], [1.34, 9.75, 4.14], [5.67, 13.98, 5.16], [0.01, 9.7, 11.95]]}}, "density": {"method": "The volume that VASP's r²SCAN+rVV10 gave after the learned potential's quench.", "known_error": "It was about 4% under the measured density in 32 chalcogenide glasses and films.", "g_per_cm3": 5.81}, "thermal_conductivity": {"method": "Calculated by the harmonic theory of Allen and Feldman, in r²SCAN+rVV10 without spin, by our plane-wave PAW DFT code. That relaxed the cell's atoms again at its volume, to 0.003 eV/Å, and found its force constants by perturbation theory, at 300 eV and Γ. They were interpolated to 4×4×4 wavevectors. The long-ranged forces of the Born charges are left out in this cell, where the filled and empty levels at that k-point, which may be a defect's, lie within 0.5 eV, and the levels there are smeared by 0.05 eV. A mode's diffusivity sums its couplings to the others by the heat flux, and we gave that sum's delta function a Gaussian's standard deviation of 0.27 meV, which is four spacings of the lower half of the modes. The modes have Bose–Einstein statistics, and the structure is frozen at every temperature. Anharmonicity, the long free paths of sound waves, any electrons' heat and a film's interfaces are left out.", "known_error": "It usually reads low, and it failed its check on changes. For about 35 chalcogenide glasses and films at room temperature, it gave a median of about 0.75 of the measured value, and 0.6 to 1.15 for eight in ten. Most bulk selenides read about 0.7, as did Ge₂Sb₂Te₅, the best-measured film, while one laboratory's films and two Te-rich glasses mostly read high. It followed the changes among bulk Ge–Ga–Se glasses, but among like tellurides it did worse than assuming none. Other temperatures are unchecked, and many such glasses soften or crystallise below 600 K.", "at_300_k_w_per_m_k": 0.151, "along_x_y_and_z_at_300_k_w_per_m_k": [0.164, 0.152, 0.135], "by_temperature_w_per_m_k": {"100 K": 0.141, "150 K": 0.147, "200 K": 0.149, "250 K": 0.15, "300 K": 0.151, "400 K": 0.151, "500 K": 0.151, "600 K": 0.151}}, "run_times": ["r²SCAN+rVV10 relaxation, perturbation theory and Allen–Feldman sums in our DFT code (100 atoms): 3,283 s on 16 vCPUs (AMD EPYC)."]}